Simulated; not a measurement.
{"formula": "Tl3La2PuTe6", "space_group": "C2/m", "property": "Bader charges", "method": {"name": "r²SCAN+rVV10, with Bader's analysis of the density", "program": "our DFT code", "known_error": "In our tests on over 100 crystals, our DFT code's and VASP's mean charges of an element differed by 0.01 e in the median, and by about 0.3 e at most, in perchlorates, where our DFT code's match a calculation with all the electrons."}, "notes": ["A Bader charge is not an oxidation state: in a salt it's usually smaller, and in an alloy it also counts how the atoms share the space.", "Our own script averages the atoms' charges, and gives any maximum of the density on a bond between two like atoms of a non-metal or metalloid to those atoms.", "The values leave out spin–orbit coupling.", "The remaining notes are on the crystal's structure and ground state.", "A partly filled 5f shell has several states in r²SCAN, and a calculation can end in one that is up to 0.1 eV per atom above the lowest, with another gap and another ranking of the magnetic orders.", "With moments on an open 5f shell, the gap in r²SCAN+rVV10 was typically one to two thirds of HSE06's in our tests, both without spin–orbit coupling, which may narrow them.", "r²SCAN+rVV10 can choose the wrong magnetic order, or give one to a crystal that really has none."], "caution": "The crystal's structure or ground state is in some doubt; see the notes after the results.", "structure": {"cell": {"a": 7.946, "b": 13.83, "c": 8.455, "beta": 108.41}, "sites": [["Tl", "2a", 0, 0, 0], ["Tl", "4g", 0, 0.332, 0], ["La", "4h", 0, 0.1663, 0.5], ["Pu", "2d", 0, 0.5, 0.5], ["Te", "4i", 0.2485, 0, 0.725], ["Te", "8j", 0.2373, 0.3363, 0.7224]], "relaxed_in": "r²SCAN+rVV10", "starting_structure": "a calculated one from the Alexandria database"}, "values": {"mean_charges_e": {"Tl": 0.49, "La": 1.72, "Pu": 1.59, "Te": -1.08}, "mean_basin_volumes_Å3": {"Tl": 32.8, "La": 23.8, "Pu": 23.7, "Te": 45.2}}, "ground_state": {"method": "r²SCAN+rVV10", "program": "our DFT code", "energy_above_hull_meV_per_atom": 0, "magnetic_order": "antiferromagnetic"}, "notes_on_the_results": {"notes": ["The remaining notes are on the crystal's structure and ground state.", "The ground state's moments on plutonium are the spins alone, without the orbital moments that spin–orbit coupling brings. The real moments on plutonium, and their order, may be quite different, or they may vanish.", "The ground state's band edges weren't searched for again with spin–orbit coupling, so its gap with that may be too wide."]}, "run_times": {"this_property": ["Our DFT code, r²SCAN+rVV10 single point with Bader charges (24 atoms, 48 k-points, spin-polarised): 3.7 min on 16 vCPUs (Intel Xeon)."]}}